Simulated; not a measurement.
{"formula": "Na3AmBr6", "space_group": "R3", "property": "effective masses", "method": {"name": "r²SCAN+rVV10 without spin–orbit coupling or phonons, as the bare bands' conductivity masses, averaged over each edge's carriers at 300 K", "program": "The DFT code and BoltzTraP2 26.3.1"}, "notes": ["A carrier's mass is the harmonic mean over directions.", "The distance to the next band is the least at one k-point, among the states within 0.1 eV of the edge.", "The masses are averaged over magnetic domains.", "A density-of-states mass is that of one band with both spins which would hold as many carriers.", "The moments are held in their order, which a real crystal may have lost at 300 K. Another order, even of nearly the same energy, can halve or double a heavy mass.", "Values are capped at 50 mₑ. A heavier mass is only rough, and the interpolation's noise can make it far too light.", "In reality an actinide's 5f bands are much changed by spin–orbit coupling and by correlation, which are left out, so the figures for any edge that is made of them are only a rough guide.", "Coordinates of k are in the reciprocal axes of the conventional cell.", "The remaining notes are on the crystal's structure and ground state.", "Nearly all the compounds of Am from which the hull is built are copies of like elements' compounds, so a missing competing phase is likelier than usual.", "A partly filled 5f shell has several states in r²SCAN, and a calculation can end in one that is up to 0.1 eV per atom above the lowest, with another gap and another ranking of the magnetic orders. In our tests against measurement, r²SCAN bound trivalent americium too weakly, by about 0.8 eV for each Am atom, and tetravalent by 0.4. So it can make americium divalent where it really isn't.", "The ground state's moments on americium are the spins alone, without the orbital moments that spin–orbit coupling brings. In trivalent americium, the usual kind, the orbital moment cancels the spin, so americium may really have no moment.", "r²SCAN puts the filled 5f levels of americium too high and the empty ones too low, so the real gap may be much wider than r²SCAN's, as it was by 1.5 to 2 eV in our tests of three dioxides.", "The ground state's two gaps alone don't show whether spin–orbit coupling has inverted the bands.", "With spin–orbit coupling a gap in r²SCAN+rVV10 is usually too narrow, unless the bands are inverted, so it needn't be nearer the real one than the gap without.", "r²SCAN+rVV10 can choose the wrong magnetic order, or give one to a crystal that really has none."], "caution": "Some of these results are doubtful; see the notes after them.", "values": {"electron_mass_mₑ": 45, "electron_masses_by_direction_mₑ": {"in the ab plane": 40, "along c": "over 50"}, "electron_density_of_states_mass_mₑ": 12, "effective_density_of_conduction_states_at_300_K_per_cm3": 1.1e+21, "conduction_bottom_at": "zone-boundary point k = (0, 0.5, 1)", "distance_to_the_next_conduction_band_of_its_spin_eV": 3.55, "distance_to_the_conduction_bottom_of_the_other_spin_eV": 2.64, "hole_mass_mₑ": 9.1, "hole_masses_by_direction_mₑ": {"in the ab plane": 12, "along c": 6.2}, "hole_density_of_states_mass_mₑ": 4.9, "effective_density_of_valence_states_at_300_K_per_cm3": 2.7e+20, "valence_top_at": "Γ", "distance_to_the_next_valence_band_of_its_spin_eV": 0.0, "distance_to_the_valence_top_of_the_other_spin_eV": 1.05}, "structure": {"cell": {"a": 7.292, "c": 19.988}, "sites": [["Na", "3a", 0, 0, 0], ["Na", "3a", 0, 0, 0.1936], ["Na", "3a", 0, 0, 0.494], ["Am", "3a", 0, 0, 0.6869], ["Br", "9b", 0.0274, 0.3451, 0.7628], ["Br", "9b", 0.0256, 0.6641, 0.2625]], "relaxed_in": "r²SCAN+rVV10", "starting_structure": "a guess, made by putting other elements into another crystal's structure, with its cell estimated from like compounds, by learned potentials and a fit to DFT's volumes"}, "ground_state": {"method": "r²SCAN+rVV10", "program": "dft", "energy_above_hull_meV_per_atom": 26, "magnetic_order": "ferromagnetic", "kind_of_order_is_decided_in_this_method": false}, "notes_on_the_results": {"notes": ["Electrons, whose edge lies at the zone-boundary point k = (0, 0.5, 1): 39.6 mₑ in the ab plane and 61 along c, with a harmonic mean of 44.9. Their density-of-states mass, that of one band with both spins which would hold as many carriers as all their valleys do, is 12.3 mₑ. At the edge's own wavevector, the next band of its spin lies 3.60 eV higher. Among the states within 0.1 eV of the edge, that vertical distance falls to about 3.55 eV. The other spin's edge lies about 2.64 eV higher.", "The gap of these bands, 0.57 eV, is well under HSE06's, 2.54, so their edges may be other states than the real ones, or have other shapes.", "The remaining notes are on the crystal's structure and ground state.", "The magnetic order is undecided, since the lowest states are too close to rank with confidence. The spins lie 7.2 Å or more apart and hardly couple, so they would be paramagnetic at all but the lowest temperatures.", "A distortion to a lower symmetry strains the crystal by up to 1.4% and shifts atoms by up to 0.05 Å, which is averaged out in the structure that is given."], "on_the_method": {"known_error": "We have no test on magnets or on bands as narrow as its electrons' and holes', whose masses depend strongly on the functional, and whose real carriers often hop as small polarons."}}, "run_times": {"this_property": ["r²SCAN+rVV10 single point with band energies, 6 runs (10 atoms, 5×5×5 k-mesh, spin-polarised): from 91 s (bands at 106 k-points) to 3.8 min (bands at 320 k-points) on 16 vCPUs (Intel Xeon), summing to 14 min.", "BoltzTraP2, band interpolation and Boltzmann transport (10 atoms, 5 bands, 302 irreducible k-points): 4 s on 4 vCPUs (AMD EPYC).", "Together these used 3.8 vCPU-hours."]}}